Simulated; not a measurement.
{"formula": "TbBi2O4Br", "space_group": "P4/mmm", "property": "point defect", "of": {"defect": "Pb on Bi's site"}, "method": {"name": "HSE06 supercell at one k-point, with the atoms held where r²SCAN left them after a search in PBEsol, and corrected for its size", "program": "VASP 6.6.1, with our DFT code for the band gap and the permittivities, and pydefect 0.10.1 for the correction", "known_error": "Only two deep acceptors' levels were checked, which were 0.06 and 0.13 eV deeper than measured; it binds localised holes less deeply than our study in r²SCAN, by up to 2 eV in the widest gaps."}, "notes": ["Charges from +1 to −1 were calculated, in a supercell of 64 atoms whose images lie 11.0 Å apart. There, at one mean-value k-point, away from Γ, VASP relaxed seven defect structures with PBEsol, and then, with r²SCAN, the best at each charge that the defect held. A relaxation stops, often at its first step in the second functional, once it is predicted to gain under 4 meV more in the first or 8 meV in the second, and that gain is counted. One that runs out of steps may have up to 50 meV left. The size correction (after Kumagai and Oba) uses a static permittivity of 16 to 28 by axis.", "Only the nearest neighbours are listed, so longer bonds may be left out.", "The remaining notes are on the crystal's structure and ground state.", "Tb is calculated as trivalent, with its 4f electrons held in the core, so their moment and levels are left out. Its PAW file is pslibrary's, regenerated with an added f projector that was set by agreement with VASP.", "Tb's filled 4f level can really lie above the anions' bands, and narrow the gap greatly.", "The gap in r²SCAN is typically 20 to 30% too narrow, by our tests.", "With spin–orbit coupling a gap in r²SCAN is usually too narrow, so it needn't be nearer the real one than the gap without.", "The ground state's values with spin–orbit coupling are our DFT code's without it, plus the changes that VASP finds in r²SCAN, since our DFT code can't add it with our PAW files that hold 4f electrons in the core."], "caution": "Some of these results are doubtful; see the notes after them.", "values": {"host_band_gap_eV": 2.27, "stable_charges": [1, 0, -1], "transition_levels": [{"charges": "+1/0", "above_valence_band_eV": 0.3, "below_conduction_band_eV": 1.97}, {"charges": "0/-1", "above_valence_band_eV": 0.5, "below_conduction_band_eV": 1.77}]}, "structure": {"cell": {"a": 3.886, "c": 9.265}, "sites": [["Tb", "1a", 0, 0, 0], ["Bi", "2h", 0.5, 0.5, 0.2683], ["O", "4i", 0, 0.5, 0.1497], ["Br", "1b", 0, 0, 0.5]], "relaxed_in": "r²SCAN", "starting_structure": "a measured one from the Crystallography Open Database"}, "ground_state": {"method": "r²SCAN", "program": "our DFT code", "energy_above_hull_meV_per_atom": 0, "magnetic_order_without_4f_moments": "none"}, "notes_on_the_results": {"notes": ["VASP then ran HSE06 on four of the defect's structures and on the perfect cell, with the atoms held. Those are the states that were stable in r²SCAN or might become so, and the hybrid hasn't tested any other charge. The valence-band top is the perfect cell's highest level, moved by r²SCAN's step from its k-point to the true top, and the gap of 2.3 eV is HSE06's by our DFT code. These values leave out spin–orbit coupling, which narrows the ground state's gap by 0.18 eV. The 4f electrons of Tb are held in the core, so any band edge, level or trapping that they would bring is left out.", "As the Fermi level rises through the gap, the defect's charge goes from +1 to 0, then −1. (+1/0) lies 0.30 eV above the valence-band top and 1.97 eV below the conduction-band bottom. (0/−1) lies 0.50 eV above the valence-band top and 1.77 eV below the conduction-band bottom.", "Counting from the valence-band top, the study from r²SCAN's energies, in the same gap, has (+1/0) unsettled at 0.34 eV; (0/−1) at 0.68 eV. That study's energy at a charge of 0 isn't plain r²SCAN's, whose self-interaction tends to spread a carrier. The trapped hole's energy is taken from its orbital, as calculated in the same structure without that carrier.", "At a charge of −1, it has 4 O at 2.38 Å, where Bi had 4 O at 2.23 Å. At a charge of 0, with one unpaired electron and 70% of the atoms' spin on one Pb and four O, it has 4 O at 2.27 Å, where Bi had 4 O at 2.23 Å. At a charge of +1, it has 4 O at 2.21 Å, where Bi had 4 O at 2.23 Å.", "At a charge of +1, HSE06 leaves a force of 0.8 eV/Å, net of any in the perfect cell, on an atom, so that state might gain up to some tenths of an eV by relaxing. With self-interaction taken out, the study in r²SCAN traps a hole 0.68 eV from the valence-band top, at a charge of 0. Methods can differ by half an eV or more on such a carrier, even on one structure.", "A real Tb ion may take a hole itself, and turn tetravalent, so a state or level that has holes on other atoms may not be real. Spin–orbit coupling is left out, and could move a level in the 6p shell of Pb by half an eV or more, though hardly one in its 6s shell.", "The charge 0 is stable by only 0.10 eV, which is within this method's error, so it may not be stable at all.", "The remaining notes are on the crystal's structure and ground state.", "The ground state's band edges weren't searched for again with spin–orbit coupling, so its gap with that may be too wide."]}, "run_times": {"this_property": ["Our DFT code, r²SCAN single point, 2 runs (8 atoms): 11 s (72 k-points) and 13 s (256 k-points) on 4 vCPUs (Intel Xeon).", "Our DFT code, HSE06 single point with band energies (8 atoms, 72 k-points, bands at 2 k-points): 33 s on 16 vCPUs (Intel Xeon).", "Our DFT code, r²SCAN single point with band energies (8 atoms, 128 k-points, bands at 4 k-points): 14 s on 4 vCPUs (Intel Xeon).", "Our DFT code, r²SCAN DFPT Γ-point phonons, permittivity and Born charges with their ground state (8 atoms, 100 k-points, 400-point k-mesh for the field's response in a reduced basis, 1,176-point k-mesh for the sum of the electric susceptibility): 80 s on 16 vCPUs (AMD EPYC).", "pydefect, finite-size charge corrections, 15 runs: 1 to 3 s each on 4 vCPUs (AMD EPYC), summing to 26 s.", "Its runs, timed or not, include those on the perfect crystal, and the semilocal search for the defect's structures."]}}